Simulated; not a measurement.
{"formula": "YTi2", "space_group": "Cmcm", "property": "optical response and colour of a metal", "method": {"name": "r²SCAN", "program": "dft", "known_error": "In our tests on 21 metals, its reflectance near 633 nm missed the measured one by 4 percentage points in the median, but by 19 to 28 in copper, TiN and AuAl₂, and in an earlier test by 38 in VN."}, "notes": ["The spectrum is that of independent particles, without local fields or spin–orbit coupling. The free electrons' damping isn't calculated, but taken as 0.1 eV. The transitions between bands are smeared by 0.1 eV, and their lifetimes, which would smooth peaks and dips, are left out.", "A reflectance is a flat surface's at normal incidence, and the colour is that of its mirror reflection in daylight. They and ε are means over polarisations. The film is free-standing and has that mean ε, and the sunlight is AM1.5G. The sphere is far smaller than the wavelength, and a value for a range is a mean over photon energy.", "These are the figures of the magnetic order that is given, and can change much with that order. The plasma energy and colour can be far off if the moments are false.", "The lowest plasmon is taken as the first energy at which ε₁ rises through zero with an ε₂ under 2, or under 5 if that zero is sharp. The strongest peak of energy loss can lie far higher. Over 8 eV ε₁ often grazes zero, so the plasmon can be many eV wide, and another zero could have counted. Its energy hasn't been tested against measurement.", "The remaining notes are on the crystal's structure and ground state.", "r²SCAN can give a metal moments that are too large, or that the real one lacks, and can choose the wrong order."], "structure": {"cell": {"a": 10.768, "b": 5.184, "c": 4.85}, "sites": [["Y", "4c", 0, 0.2286, 0.25], ["Ti", "8g", 0.1976, 0.6914, 0.25]], "relaxed_in": "r²SCAN", "starting_structure": "a calculated one from the Open Quantum Materials Database"}, "values": {"unscreened_plasma_energy_of_free_electrons_eV": 2.15, "least_unscreened_plasma_energy_over_polarisations_eV": 1.63, "polarisation_of_plasmon_and_onset": "along c", "lowest_plasmon_eV": 14.29, "interband_onset_eV": null, "reflectance_percent": {"450 nm": 56, "550 nm": 54, "633 nm": 57, "650 nm": 57}, "permittivity_at_633_nm": {"ε1": 0.43, "ε2": 24}, "interband_ε2": {"0.5 eV": 62, "0.75 eV": 42, "1 eV": 27, "1.25 eV": 24, "1.5 eV": 29, "2 eV": 24, "3 eV": 14, "5 eV": 6.4}, "colour_CIELAB": {"L*": 79, "a*": 2, "b*": -1, "C*": 2}, "sunlight_absorbed_by_an_opaque_piece_percent": 44, "daylight_through_a_10_nm_film_percent": 21, "width_of_hyperbolic_range_eV": 0.0, "absorption_of_a_small_sphere_in_water_um2_per_um3": {"400 to 700 nm": 14, "700 to 1350 nm": 4.4}, "mean_interband_ε2_from_800_to_2500_nm": 35}, "ground_state": {"method": "r²SCAN", "program": "dft", "energy_above_hull_meV_per_atom": 144, "magnetic_order": "antiferromagnetic"}, "notes_on_the_results": {"notes": ["The free electrons' plasma energy is 2.15 eV (1.6 along a, 2.1 along b and 2.7 along c). The plasmon is given for light polarised along c, where the crystal conducts best. That polarisation's ε₁ first rises through zero at 0.31 eV, but with an ε₂ of 50 that is too damped to count as a plasmon. The lowest zero that is sharp, or has little loss, is the plasmon at 14.29 eV.", "Up to 8 eV, the mean ε₂ of the transitions between bands has a local peak of 63 at 0.6 eV. For light polarised along c, the ε₂ of the transitions between bands is already over 1 at 0.3 eV, the lowest energy that is looked at, so no onset is given. A clear window, in which it stays under 1 just above the plasmon, is looked for only where the plasmon lies under 5 eV.", "At 633 nm, by axis, ε is 3.8 + 22i along a, −2.0 + 25i along b and −0.52 + 25i along c. Depending on the polarisation, it reflects 53% along a, 59% along b and 58% along c, a contrast of 6 points.", "The absorption of a small sphere of it in water has no strong, clear peak between 0.5 and 5 eV, but rises to 84 μm² per μm³ by 5 eV. The sphere's plasmon needs ε₁ near −3.5 and a small ε₂.", "From 1.87 eV to 2.39 eV, ε₁ is negative for one polarisation and positive for another, and that is the widest of several such stretches. But to count as hyperbolic it has to be larger in size than ε₂ in both, and no such range is 0.05 eV wide. Within that stretch it comes nearest at 2.16 eV, where ε is 2.6 + 21i along a, −1.4 + 20i along b and −2.3 + 22i along c."]}, "run_times": {"this_property": ["r²SCAN single point with independent-particle optics (6 atoms, 640 k-points, 320-point k-mesh for the optics, 105 bands, k·p interpolation between the k-points, spin-polarised): 55 s on 16 vCPUs (Intel Xeon)."]}}